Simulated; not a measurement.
{"formula": "H2Te", "space_group": "P2_1/m", "property": "band gap", "method": {"name": "HSE06, without phonons or spin–orbit coupling, but for the values that name the coupling", "program": "dft", "known_error": "In our tests HSE06 closed several narrow gaps, of up to 0.3 eV, and an optical one of 0.75 eV. A zero can also be false where the real crystal has a lower symmetry."}, "notes": ["The calculation keeps the crystal's symmetry, so it could miss a gap that needs orbitals or charges to order, or atoms to pair."], "values": {"band_gap_eV": 0.0, "band_gap_with_spin_orbit_eV": 0.0}, "structure": {"cell": {"a": 3.11, "b": 5.395, "c": 6.882, "beta": 91.54}, "sites": [["H", "2e", 0.0671, 0.25, 0.1283], ["H", "2e", 0.9132, 0.25, 0.0432], ["Te", "2e", 0.5034, 0.25, 0.5819]], "relaxed_in": "r²SCAN+rVV10", "starting_structure": "a calculated one from the Alexandria database"}, "ground_state": {"method": "r²SCAN+rVV10", "program": "dft", "energy_above_hull_meV_per_atom": 62, "band_gap_eV": 0.0, "band_gap_with_spin_orbit_eV": 0.0, "magnetic_order": "none"}, "notes_on_the_results": {"notes": ["When HSE06 is made self-consistent with spin–orbit coupling, there is still no gap."]}, "run_times": {"this_property": ["HSE06 single point with band energies (6 atoms, 144 k-points, bands at 6 k-points): 12 s on 16 vCPUs (Intel Xeon).", "r²SCAN+SOC single point with band energies (6 atoms, 240 k-points, with a search for the band edges over many further k-points): 13 s on 16 vCPUs (Intel Xeon).", "HSE06+SOC single point with band energies (6 atoms, 144 k-points, bands at 3 k-points): 1.8 min on 16 vCPUs (Intel Xeon).", "r²SCAN single point, 2 runs (6 atoms): 5 s (72 k-points) and 19 s (768 k-points) on 4 vCPUs (Intel Xeon).", "r²SCAN single point with band energies (6 atoms, 360 k-points, bands at 531 k-points): 8 s on 16 vCPUs (Intel Xeon).", "Together these used 38 vCPU-minutes."]}}